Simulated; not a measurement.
{"formula": "La6Sb3AsS2", "space_group": "C2/m", "property": "plasma frequency and Fermi velocity", "method": {"name": "r²SCAN+rVV10", "program": "The DFT code and BoltzTraP2 26.3.1", "known_error": "In our tests on 28 metals, its plasma frequencies missed the measured ones by 13% in the median and were mostly too high, most of all in the magnets Fe and FeSn, at 1.7 and 2.6 times the measured."}, "notes": ["BoltzTraP2 interpolated the bands from 457 irreducible k-points. The sums over the Fermi surface are at 300 K, without spin–orbit coupling. The plasma frequency is Drude's, unscreened. All electrons are taken to have one mean free path λ, which isn't calculated. Correlations that make electrons heavier are left out."], "structure": {"cell": {"a": 19.272, "b": 4.431, "c": 8.833, "beta": 103.16}, "sites": [["La", "4i", 0.1631, 0, 0.5916], ["La", "4i", 0.1703, 0, 0.0729], ["La", "4i", 0.496, 0, 0.2584], ["Sb", "2a", 0, 0, 0], ["Sb", "4i", 0.3331, 0, 0.6686], ["As", "2c", 0, 0, 0.5], ["S", "4i", 0.3323, 0, 0.1655]], "relaxed_in": "r²SCAN+rVV10", "starting_structure": "a calculated one from the Alexandria database"}, "values": {"plasma_frequency_eV": 3.25, "rms_fermi_velocity_1e5_m_per_s": 5.86, "resistivity_times_mean_free_path_1e-16_ohm_m2": 28.3, "lowest_plasma_frequency_eV": 3.18, "highest_plasma_frequency_eV": 3.36, "resistivity_times_mean_free_path_along_best_axis_1e-16_ohm_m2": 27.7, "resistivity_times_mean_free_path_along_worst_axis_1e-16_ohm_m2": 29.2}, "ground_state": {"method": "r²SCAN+rVV10", "program": "dft", "energy_above_hull_meV_per_atom": 34, "magnetic_order": "none"}, "notes_on_the_results": {"notes": ["The plasma frequency is 3.36 eV at 11° from the normal to the bc plane, 3.22 at 11° from c and 3.18 along b, with a root mean square of 3.25. On their own k-mesh, these sums have 0.36 states per eV and atom at the Fermi level.", "The resistivity times λ is 27.7 × 10⁻¹⁶ Ω m² at 18° from [101], 28.0 along b and 29.2 at 23° from [10−1], with a harmonic mean of 28.3."]}, "run_times": {"this_property": ["r²SCAN+rVV10 single point with band energies, 5 runs (12 atoms, 144 k-points): from 20 s (bands at 69 k-points) to 45 s (bands at 320 k-points) on 16 vCPUs (AMD EPYC), summing to 3.0 min.", "BoltzTraP2, band interpolation and Boltzmann transport, 3 runs (12 atoms, 4 bands): from 3 s (69 irreducible k-points) to 3 s (457 irreducible k-points) on 4 vCPUs (AMD EPYC), summing to 9 s.", "Together these used 48 vCPU-minutes."]}}